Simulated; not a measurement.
{"formula": "LiUN2", "space_group": "I4_1/amd", "property": "altermagnetism and spin splitting", "method": {"name": "r²SCAN", "program": "dft", "known_error": "Its classing of a given order agreed with a second analysis for all 137 antiferromagnets in our tests, so it is as sure as the calculated order and structure."}, "notes": ["In the calculated order, spins are opposed in all of the U–U pairs at 3.54 Å and in none at 4.39 Å. The real crystal's pattern can be another.", "The values leave out spin–orbit coupling.", "The remaining notes are on the crystal's structure and ground state.", "A partly filled 5f shell has several states in r²SCAN, and a calculation can end in one that is up to 0.1 eV per atom above the lowest, with another gap and another ranking of the magnetic orders. In our tests against measurement, r²SCAN bound U₂N₃ too strongly, by 0.12 to 0.15 eV per atom, though it had UN's formation energy right.", "The moments on uranium are the spins alone, without the orbital moment, which opposes the spin and is usually as large or larger. The real moments on uranium, and their order, may be quite different, or they may vanish.", "r²SCAN puts the filled 5f levels of uranium too high and the empty ones too low, so the real gap may be much wider than r²SCAN's.", "With spin–orbit coupling a gap in r²SCAN is usually too narrow, so it needn't be nearer the real one than the gap without.", "r²SCAN can choose the wrong magnetic order, or give one to a crystal that really has none."], "values": {"is_altermagnet": false, "largest_spin_moment_within_a_sphere_μB": 0.95}, "structure": {"origin_choice": 2, "cell": {"a": 4.39, "c": 11.083}, "sites": [["Li", "4a", 0, 0.75, 0.125], ["U", "4b", 0, 0.25, 0.375], ["N", "8e", 0, 0.25, 0.167]], "relaxed_in": "r²SCAN", "starting_structure": "a measured one from the Crystallography Open Database"}, "ground_state": {"method": "r²SCAN", "program": "dft", "energy_above_hull_meV_per_atom": 0, "magnetic_order": "antiferromagnetic"}, "notes_on_the_results": {"notes": ["It isn't an altermagnet, since an inversion takes one spin's atoms to the other's, which makes the two spins' bands the same at every k-point. None of the orders that were searched is one."]}}